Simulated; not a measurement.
{"formula": "Sc2S3", "space_group": "P-1", "property": "spin–orbit splittings at the band edges", "method": {"name": "r²SCAN with spin–orbit coupling", "program": "dft", "known_error": "In our tests on 11 semiconductors with no atom heavier than tellurium, r²SCAN's split-off energies were typically 5% under the measured ones (in Carrier and Wei, arXiv:cond-mat/0403409), while its gaps are usually too narrow, and its spin splittings have had only one test against measurement (Sakano et al., arXiv:1205.3005)."}, "notes": ["The bands, and so the gap, were made self-consistent with spin–orbit coupling, with no atom moved.", "The crystal has an inversion, which with time reversal keeps every level twofold, so no band's spins are split.", "Coordinates of k are in the reciprocal axes of the conventional cell.", "The remaining notes are on the crystal's structure and ground state.", "The gap in r²SCAN is typically 20 to 30% too narrow, by our tests."], "caution": "Some of these results are doubtful; see the notes after them.", "values": {"r²SCAN_gap_without_the_coupling_eV": 1.59, "r²SCAN_gap_with_the_coupling_eV": 1.56, "valence_top_at": "Γ", "conduction_bottom_at": "near k = (0.51, 0.49, 0.16)", "valence_spin_splitting_meV": 0, "valence_spin_splitting_coefficient_α_eV_Å": 0, "conduction_spin_splitting_meV": 0, "conduction_spin_splitting_coefficient_α_eV_Å": 0}, "measured": ["Measured on Sc2S3 (Fddd): band gap 2.53 eV (powder, diffuse reflection spectroscopy).", "Measured on Sc2S3 (Fddd): band gap 2.8 eV.", "Measured on Sc2S3 (Fddd): optical gap 2.53 eV (at an unstated temperature, by diffuse reflectance, on a powder)."], "structure": {"cell": {"a": 6.41, "b": 6.409, "c": 12.266, "alpha": 79.98, "beta": 85.02, "gamma": 60.04}, "sites": [["Sc", "1a", 0, 0, 0], ["Sc", "1g", 0, 0.5, 0.5], ["Sc", "2i", 0.3324, 0.3327, 0], ["Sc", "2i", 0.3329, 0.8409, 0.4778], ["Sc", "2i", 0.3349, 0.7474, 0.7531], ["S", "2i", 0.0086, 0.7069, 0.8806], ["S", "2i", 0.0258, 0.1134, 0.6186], ["S", "2i", 0.3214, 0.4858, 0.6185], ["S", "2i", 0.3335, 0.0309, 0.8806], ["S", "2i", 0.343, 0.6171, 0.1213], ["S", "2i", 0.3467, 0.218, 0.3815]], "relaxed_in": "r²SCAN", "starting_structure": "a guess, made by putting other elements into another crystal's structure, and relaxing or resizing it with learned potentials"}, "ground_state": {"method": "r²SCAN", "program": "dft", "energy_above_hull_meV_per_atom": 12, "magnetic_order": "none"}, "notes_on_the_results": {"notes": ["Without the coupling, the valence edge at Γ has three levels within 91 meV. With it, the second pair of levels there lies 40 meV lower than the first, and the third 140 meV lower. The closest fit to one threefold level has a split-off energy of 89 meV. That doesn't count as a value, since without the coupling another level lies only 277 meV beyond them, and may be among those pairs.", "Without the coupling, the conduction edge isn't a threefold level that lies clear of the other bands, so it gets no split-off energy.", "The remaining notes are on the crystal's structure and ground state.", "The crystal lies 12 meV per atom above another structure of this formula, one from the Materials Project in space group Fddd."]}, "run_times": {"this_property": ["r²SCAN+SOC single point with band energies (20 atoms, 24 k-points, with a search for the band edges over many further k-points): 39 s on 16 vCPUs (AMD EPYC)."]}}